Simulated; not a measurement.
{"formula": "NbRuPtCu", "space_group": "Pmmm", "property": "relaxed structure and formation energy", "method": {"name": "r²SCAN", "program": "dft", "known_error": "On alloys and other crystals with few anions or none in our tests, it missed measured formation enthalpies by 0.05 eV per atom and volumes by 1.5% on average. Its competing phases and elements may have used any of our builds. Put on one zero, their energies agreed within 0.13 meV per atom in nine of ten, but about one magnetic run in fifty ended in another state."}, "notes": ["A learned potential took the relaxation's first steps, and DFT finished it. No distortion of lower symmetry was looked for, except any that an order of spins or orbitals brings, so the crystal may be unstable against one.", "The values with spin–orbit coupling rest on a further run, with no atom moved. All the others leave it out.", "The hull is built from a list of measured and predicted phases of these elements, in the same method. Most of those were relaxed by a learned potential and then loosely by DFT, which in a few left the potential's cell as it was.", "In our tests the cohesive energies of 22 transition metals missed by 0.4 eV per atom on average, and a compound carries its elements' errors in proportion.", "The states at the Fermi level are averaged over about 0.1 eV.", "The formation energy is relative to bcc Nb, hcp Ru, fcc Pt and fcc Cu.", "Our list of phases has no other structure of this formula, so none was compared."], "values": {"formation_energy_eV_per_atom": -0.368, "energy_above_hull_meV_per_atom": 60, "cohesive_energy_eV_per_atom": 5.94, "band_gap_eV": 0.0, "states_at_fermi_level_per_eV_per_atom": 0.21, "unenhanced_sommerfeld_coefficient_mJ_per_K2_per_mol_of_atoms": 0.5, "density_g_per_cm3": 13.06, "volume_Å3_per_atom": 14.39, "magnetic_order": "none", "formation_energy_with_spin_orbit_eV_per_atom": -0.364, "band_gap_with_spin_orbit_eV": 0.0, "states_at_fermi_level_with_spin_orbit_per_eV_per_atom": 0.22, "dimensions_of_bonding": 3, "is_polar": false, "nearest_neighbours_Å": {"Nb–Ru": 2.63, "Pt–Cu": 2.63}, "neighbours": {"Nb": "4 Ru at 2.63 Å, 4 Pt at 2.75 Å and 4 Cu at 2.83 Å [cuboctahedron]", "Ru": "4 Nb at 2.63 Å, 4 Cu at 2.75 Å and 4 Pt at 2.83 Å [cuboctahedron]", "Pt": "4 Cu at 2.63 Å, 4 Nb at 2.75 Å and 4 Ru at 2.83 Å [cuboctahedron]", "Cu": "4 Pt at 2.63 Å, 4 Ru at 2.75 Å and 4 Nb at 2.83 Å [cuboctahedron]"}, "shortest_distances_of_other_pairs_Å": {"Nb–Nb": 3.61, "Ru–Ru": 3.61, "Pt–Pt": 3.61, "Cu–Cu": 3.61}, "lowest_mixture_of_other_formulas": [{"formula": "NbRuPt", "space_group": "Cmmm", "share_of_atoms": 0.75, "formation_energy_eV_per_atom": -0.571, "structure_is_from": "our own calculations"}, {"formula": "Cu", "share_of_atoms": 0.25}], "energy_above_that_mixture_meV_per_atom": 60}, "structure": {"cell": {"a": 3.608, "b": 3.836, "c": 4.158}, "sites": [["Nb", "1a", 0, 0, 0], ["Ru", "1f", 0.5, 0.5, 0], ["Pt", "1d", 0.5, 0, 0.5], ["Cu", "1g", 0, 0.5, 0.5]], "relaxed_in": "r²SCAN", "before_relaxation": {"source": "a calculated one from the Alexandria database", "space_group": "Pmmm", "cell": {"a": 3.661, "b": 3.867, "c": 4.188}, "sites": [["Nb", "1a", 0, 0, 0], ["Ru", "1f", 0.5, 0.5, 0], ["Pt", "1d", 0.5, 0, 0.5], ["Cu", "1g", 0, 0.5, 0.5]]}}, "notes_on_the_results": {"notes": ["No lower state came from starting with parallel spins.", "Its electrons could fill whole bands, but these overlap the next by at least 1.61 eV."]}, "run_times": {"relaxation_and_ground_state": ["The learned potential PET-MAD, first guess at the structure, which DFT may not use (4 atoms): 10 s on 4 vCPUs (Intel Xeon).", "r²SCAN single point, 4 runs (4 atoms): from 8 s (150 k-points, spin-polarised) to 11 s (560 k-points, spin-polarised, light settings) on 4 vCPUs (AMD EPYC), summing to 38 s.", "r²SCAN relaxation (4 atoms, 600 k-points, 5 steps): 15 s on 4 vCPUs (AMD EPYC).", "r²SCAN relaxation (4 atoms, 3,432 k-points, 5 steps): 14 s on 16 vCPUs (AMD EPYC).", "r²SCAN single point with band energies (4 atoms, 784 k-points, bands at 576 k-points): 13 s on 4 vCPUs (AMD EPYC).", "r²SCAN single point with density of states (4 atoms, 2,662 k-points): 27 s on 4 vCPUs (AMD EPYC).", "r²SCAN+SOC single point with density of states (4 atoms, 2,662 k-points): 26 s on 16 vCPUs (AMD EPYC).", "Together these used 18 vCPU-minutes."]}}